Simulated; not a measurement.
{"formula": "LuScO3", "space_group": "P6_3/mmc", "property": "elastic stiffness", "method": {"name": "r²SCAN, from the stresses under strains of about 1% with the atoms relaxed, at 0 K", "program": "dft", "known_error": "In our tests of r²SCAN on semiconductors and insulators without moments, the bulk modulus was typically 6% from the measured one (167 crystals), and the shear modulus 4%, mostly too high (57)."}, "notes": ["The constants are the independent ones, in Voigt's notation, with x along a and y in the plane of a and b.", "The first three moduli are a polycrystal's, as Hill's means of Reuss's and Voigt's bounds, and they give the sound speeds and the Debye temperature. The hydrostatic bulk modulus is a single crystal's, in the limit of zero pressure. The minimum conductivity is Cahill's estimate of what vibrations alone would carry in the same solid fully disordered, at high temperature, and isn't the crystal's.", "An elastically stable crystal can still have unstable vibrations.", "The remaining notes are on the crystal's structure and ground state.", "The gap in r²SCAN is typically 20 to 30% too narrow, by our tests."], "caution": "The crystal's structure or ground state is in some doubt; see the notes after the results.", "structure": {"cell": {"a": 3.508, "c": 12.288}, "sites": [["Lu", "2a", 0, 0, 0], ["Sc", "2c", "1/3", "2/3", 0.25], ["O", "2b", 0, 0, 0.25], ["O", "4f", "1/3", "2/3", 0.0816]], "relaxed_in": "r²SCAN", "starting_structure": "a calculated one from the Alexandria database"}, "values": {"bulk_modulus_GPa": 172, "shear_modulus_GPa": 76.8, "young_modulus_GPa": 200, "poisson_ratio": 0.31, "elastically_stable": true, "elastic_constants_GPa": {"C11": 281, "C12": 148, "C13": 113, "C33": 244, "C44": 88.0}, "density_g_per_cm3": 6.8, "hydrostatic_bulk_modulus_GPa": 170, "bulk_modulus_bounds_GPa": [170, 173], "shear_modulus_bounds_GPa": [76.1, 77.5], "universal_anisotropy_index": 0.1, "bulk_over_shear_modulus": 2.23, "young_moduli_along_x_y_z_GPa": [190, 190, 185], "linear_compressibilities_along_x_y_z_per_TPa": [1.66, 1.66, 2.56], "longitudinal_sound_speed_km_per_s": 6.35, "transverse_sound_speed_km_per_s": 3.36, "mean_sound_speed_km_per_s": 3.76, "debye_temperature_K": 475, "minimum_lattice_thermal_conductivity_W_per_m_K": 1.3}, "ground_state": {"method": "r²SCAN", "program": "dft", "energy_above_hull_meV_per_atom": 59, "magnetic_order": "none"}, "notes_on_the_results": {"notes": ["The remaining notes are on the crystal's structure and ground state.", "Another structure of this formula, one from the Materials Project in space group Pnma, lies 16 meV per atom below the crystal."]}, "run_times": {"this_property": ["r²SCAN relaxation in a fixed cell for the elastic constants, 2 runs (10 atoms, 192 k-points, 3 steps): 12 to 15 s each on 4 vCPUs (AMD EPYC).", "r²SCAN relaxation in a fixed cell for the elastic constants, 2 runs (10 atoms, 192 k-points, 4 steps): 11 to 13 s each on 16 vCPUs (AMD EPYC).", "Together these used 8.2 vCPU-minutes."]}}